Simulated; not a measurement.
{"material": "amorphous Ti₈₅Hf₁₅ oxide", "nominal_atomic_percent": {"Hf": 5.0, "O": 66.67, "Ti": 28.33}, "how_its_cells_were_made": "The learned potential PET-MAD-S 1.6 cooled 6 melts of about 99 atoms (starting temperature 2700 to 3600 K) at 59 to 79 K/ps, with its pressure corrected to DFT's, to 45% of their starting temperature, and then to 300 K in a few ps. VASP, in r²SCAN+rVV10 without spin, then relaxed each glass's atoms and volume at 0 K. Springs kept the hot anions from pairing. So fast a quench leaves more disorder than a real glass has, and the composition may really crystallise or unmix.", "cell": "Number 5 of 6. One cell's values scatter about the glass's.", "atoms_in_the_cell": {"Hf": 5, "O": 66, "Ti": 28}, "structure": {"method": "A learned potential's quench, last relaxed in r²SCAN+rVV10 by our DFT code.", "cubic_cell_side_angstrom": 10.621, "positions_angstrom": {"Hf": [[4.48, 3.41, 1.13], [4.24, 8.87, 9.38], [7.15, 9.14, 1.44], [10.54, 6.17, 5.27], [8.97, 6.68, 9.6]], "O": [[0.8, 8.33, 1.48], [3.97, 5.68, 7.61], [8.95, 10.28, 4.76], [5.19, 5.11, 2.05], [10.48, 5.85, 0.27], [10.38, 3.93, 8.93], [2.39, 6.63, 2.18], [9.12, 9.54, 2.1], [5.28, 4.88, 9.93], [2.57, 3.43, 8.35], [10.09, 6.33, 7.74], [3.18, 4.3, 5.58], [4.81, 8.99, 7.18], [3.18, 3.54, 2.68], [8.45, 8.36, 0.05], [2.69, 9.62, 0.07], [1.02, 0.62, 1.77], [6.85, 7.44, 2.34], [0.82, 9.72, 3.9], [8.64, 2.98, 6.59], [2.68, 9.68, 5.61], [3.2, 1.21, 4.04], [6.0, 4.21, 5.34], [6.76, 3.35, 1.05], [2.03, 0.86, 8.76], [0.66, 4.21, 1.74], [0.57, 4.43, 6.41], [7.72, 5.61, 0.32], [1.1, 5.23, 3.91], [6.73, 1.4, 6.33], [7.17, 9.42, 6.22], [7.83, 4.68, 3.29], [5.26, 10.61, 5.0], [2.88, 4.53, 0.14], [6.33, 6.5, 6.5], [5.2, 1.69, 2.14], [9.12, 2.16, 2.02], [4.46, 0.2, 8.89], [0.98, 1.07, 6.32], [1.62, 6.89, 6.32], [9.63, 8.01, 5.44], [6.68, 10.43, 3.0], [0.33, 9.15, 7.36], [0.74, 2.46, 0.12], [7.45, 2.06, 4.02], [4.1, 7.02, 5.15], [7.44, 0.64, 0.66], [5.78, 7.59, 9.06], [5.58, 9.67, 0.22], [0.02, 10.55, 9.94], [9.29, 0.38, 7.54], [8.32, 8.11, 8.0], [3.76, 9.39, 2.59], [3.65, 7.29, 0.04], [10.13, 7.01, 3.33], [5.28, 2.44, 9.73], [0.9, 2.32, 3.86], [0.05, 7.97, 9.64], [8.84, 5.2, 5.64], [7.97, 5.12, 8.54], [2.69, 8.2, 8.2], [6.79, 0.2, 8.43], [1.79, 5.78, 8.9], [3.23, 1.82, 0.2], [7.78, 2.58, 9.22], [4.19, 1.73, 7.01]], "Ti": [[9.89, 8.95, 3.7], [2.22, 4.73, 7.16], [8.99, 9.22, 6.66], [3.18, 8.16, 6.28], [10.17, 9.2, 0.42], [6.86, 5.63, 2.05], [1.78, 0.73, 0.13], [7.2, 0.3, 4.76], [7.97, 1.64, 7.71], [3.59, 1.96, 8.78], [3.68, 5.75, 9.63], [6.08, 0.74, 10.01], [4.84, 5.56, 5.95], [1.67, 0.49, 4.76], [0.53, 0.24, 7.89], [7.67, 3.86, 4.9], [6.5, 7.97, 7.44], [5.27, 0.31, 6.94], [0.68, 6.13, 2.13], [4.55, 0.29, 3.27], [7.32, 1.88, 2.08], [0.92, 4.3, 10.37], [2.16, 3.7, 4.06], [2.73, 8.32, 1.48], [6.98, 4.17, 9.89], [9.47, 4.43, 7.47], [0.27, 2.33, 2.0], [0.97, 7.42, 8.18]]}}, "density": {"method": "The volume that VASP's r²SCAN+rVV10 gave after the learned potential's quench.", "known_error": "It was 4% from the measured density (root mean square) in 45 oxide glasses and dense films.", "g_per_cm3": 4.56}, "thermal_conductivity": {"method": "Calculated by the harmonic theory of Allen and Feldman, in r²SCAN+rVV10 without spin, by our plane-wave PAW DFT code. That relaxed the cell's atoms again at its volume, to 0.003 eV/Å, and found its force constants by perturbation theory, at 500 eV and Γ. They were interpolated to 4×4×4 wavevectors, with the long-ranged forces of the Born charges. A mode's diffusivity sums its couplings to the others by the heat flux, and we gave that sum's delta function a Gaussian's standard deviation of 1.2 meV, which is four spacings of the lower half of the modes. The modes have Bose–Einstein statistics, and the structure is frozen at every temperature. Anharmonicity, the long free paths of sound waves, any electrons' heat and a film's interfaces are left out.", "known_error": "It usually reads low, and it failed its check on films. For about 55 bulk oxide glasses at room temperature, it gave a median 0.8 of the measured value, and 0.65 to 1.1 for eight in ten. About a quarter of those were measured as diffusivities, which we multiplied by our own heat capacities. For 19 oxide and nitride films the median was 0.8 too, but that range was 0.5 to 1.6, and it predicted the changes between one laboratory's films no better than assuming none. In–Zn and In–Ga–Zn oxides read 0.45 to 0.75, and no oxide of Hf or Zr could be checked. Other temperatures are nearly unchecked, and the cold values can be much lower still, as Si₃N₄'s was at 100 K.", "at_300_k_w_per_m_k": 1.0, "along_x_y_and_z_at_300_k_w_per_m_k": [1.02, 0.981, 1.01], "by_temperature_w_per_m_k": {"100 K": 0.447, "150 K": 0.655, "200 K": 0.809, "250 K": 0.921, "300 K": 1.0, "400 K": 1.11, "500 K": 1.17, "600 K": 1.2}}, "dielectric_response": {"method": "Perturbation theory in r²SCAN+rVV10 by our DFT code, on a shifted 2×2×2 mesh, with the ions' part from the harmonic modes at Γ. One soft mode can dominate that part in a cell.", "known_error": "These weren't themselves checked against measurements. In 356 oxide cells both constants were a median 2% above those of a method in VASP, whose static constant erred by about 25% against measured oxides. That one was 1.6 to 1.8 times too high for five of nine films with much La or Zr, and only 0.4 to 0.6 of the four highest measured constants, those of Nb₂O₅, SrTa₂O₆, LaLuO₃ and a bismuth borate.", "electronic_dielectric_constant": 5.05, "static_dielectric_constant": 22.5, "mean_born_charges_e": {"Hf": 5.46, "O": -2.58, "Ti": 5.1}}, "run_times": ["r²SCAN+rVV10 relaxation, perturbation theory with a field and Allen–Feldman sums in our DFT code (99 atoms): 537 s on 16 vCPUs (AMD EPYC)."]}